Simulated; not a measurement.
{"formula": "KCuCl3", "space_group": "P2_1/c", "property": "lattice thermal conductivity", "of": {"temperature_K": 600}, "method": {"name": "the phonons' Boltzmann equation with three-phonon, four-phonon and isotope scattering but none by spins, and wave-like tunnelling between branches, on forces from r²SCAN+rVV10", "program": "The DFT code, phono3py 4.13 and FourPhonon 1.3, with our own scripts for the force constants", "known_error": "In our tests near 300 K, some in PBEsol, crystals that were too anharmonic for this method or had imaginary modes came out at 0.3 to 4 times the measured value."}, "notes": ["The crystal is taken as perfectly ordered, and any mixing of its elements on one kind of site, as in a solid solution, would usually lower the conductivity, and greatly if their masses differ widely.", "The forces are those of the antiferromagnetic state that was calculated, at 0 K. Heat that the spins carry is left out, and so is their scattering of phonons. That scattering would lower the lattice's part, above all where the spins are disordered. In our test at 300 K, MnF₂, MnO and MnTe, and NiO and Fe₂O₃ with a U, came out at 0.7 to 1.4 times their measured conductivities, but Cr₂O₃ at 3.4 times.", "An element's sites are numbered in the order in which the structure lists them.", "Wavevectors q are in the reciprocal axes of the conventional cell.", "The remaining notes are on the crystal's structure and ground state.", "Without a U, the gap in r²SCAN+rVV10 of a compound with moments on an open d shell can be several times too narrow.", "r²SCAN+rVV10 can choose the wrong magnetic order, or give one to a crystal that really has none."], "caution": "Some of these results are doubtful; see the notes after them.", "structure": {"cell": {"a": 3.902, "b": 12.196, "c": 10.529, "beta": 76.25}, "sites": [["K", "4e", 0.4972, 0.1647, -0.0064], ["Cu", "4e", 0.222, 0.0508, 0.6361], ["Cl", "4e", -0.1476, 0.1962, 0.6767], ["Cl", "4e", 0.1, 0.4984, 0.3459], ["Cl", "4e", 0.3613, 0.0878, 0.4164]], "relaxed_in": "r²SCAN+rVV10", "starting_structure": "a calculated one from the Materials Project"}, "values": {"conductivity_W_per_m_K": null}, "ground_state": {"method": "r²SCAN+rVV10", "program": "dft", "energy_above_hull_meV_per_atom": 22, "magnetic_order": "antiferromagnetic"}, "notes_on_the_results": {"notes": ["The conductivity isn't settled, since in displacements as large as thermal motion's at 600 K the cubic forces are 34.3% of the harmonic ones, and we trust force constants of the lattice at rest only up to 30%. The fitted force constants give no imaginary phonon.", "Its phonons' widths are on average 17.4% of their frequencies, counting none as over 100%, where we trust this perturbation theory only up to 8%. Without four-phonon scattering, whose calculated rates are unsure once they are so high, the mean width would be 9.7%. The solution itself came to 0.45 W/(m K), as a mean over directions. That and the figures below may be far off, and count as no values. In our tests, crystals that were too anharmonic mostly came out at 0.4 to 0.9 times their measured conductivities, but CuI at 4 times. The force constants were fitted to the forces in 70 randomly displaced supercells, with Born charges found by perturbation theory with PBEsol+U, on the crystal as relaxed in that, with a U of 7 eV on Cu.", "By direction, the solution came to 0.37 W/(m K) along a, 0.40 along b and 0.54 along c, and its principal values are 0.36, 0.40 and 0.58. The lowest lies 13° from a.", "The heat capacity is 1.68 MJ/(m³ K). In displacements as large as classical thermal motion's, the cubic forces are 34% of the harmonic ones. The strongest bonds set that figure, which says little of a loosely held atom. Over all the modes, most of which carry little heat, the phonons' widths are on average 17.4% of their frequencies, and would be 9.7% without four-phonon scattering. Four-phonon collisions make 27% of the scattering of those that carry the heat.", "Half of the heat is carried by phonons below 30 cm⁻¹, and nine tenths below 126, in a spectrum that reaches 338 and whose widest gap runs from 212 to 267. Half is carried by free paths of over 4.0 nm, in modes that hold 0.59% of the heat capacity. Half is carried by phonons that are faster than 1.7 km/s, and half by those that live longer than 1.9 ps. These medians follow whichever modes still carry the heat, so more scattering can raise them.", "By frequency, in steps of 20 cm⁻¹ from zero, the shares of the heat are 27, 38, 11, 6, 4, 4, 3 and 3%, with 5% above 160. By branch, counted from the lowest at each wavevector, the first 6 carry 20, 24, 19, 5, 3 and 2%, and the other 54 together 27%.", "These are the 8 modes with the largest shares of the heat on this mesh of 325 wavevectors, each with its number of equivalent wavevectors, its frequency, speed and lifetime, and their joint share: branch 3 at q = (0, 1/5, 0), ×2, 20 cm⁻¹, 3.5 km/s, 6.5 ps, 3.7%; branch 3 at q = (0, 0, 1/5), ×2, 30 cm⁻¹, 4.3 km/s, 3.5 ps, 3.7%; branch 1 at q = (1/13, 1/5, 0), ×4, 17 cm⁻¹, 1.9 km/s, 8.7 ps, 3.0%; branch 3 at q = (1/13, 0, 0), ×2, 22 cm⁻¹, 3.1 km/s, 4.7 ps, 2.7%; branch 2 at q = (1/13, 0, 0), ×2, 14 cm⁻¹, 2.3 km/s, 8.1 ps, 2.5%; branch 2 at q = (1/13, 0, 1/5), ×2, 18 cm⁻¹, 2.1 km/s, 9.5 ps, 2.4%; branch 2 at q = (0, 1/5, 1/5), ×4, 20 cm⁻¹, 2.3 km/s, 5.0 ps, 2.4%; branch 3 at q = (1/13, 0, 1/5), ×2, 26 cm⁻¹, 3.2 km/s, 3.5 ps, 2.0%. The modes nearest Γ also stand for the longer waves that the mesh misses, so their shares, and those of the lowest frequencies, depend on the mesh. The four-phonon rates are sampled at random, so the lifetime and share of a mode that is scattered mostly that way can be far off.", "It would be 17% higher without four-phonon scattering, the same with one isotope of each element, and the same by relaxation times, which treat every collision as resisting the flow. Tunnelling between modes gives 61% of it, or 0.27 W/(m K), which is left out of the shares of the heat above. Our own correction for the longest sound waves, which phono3py's mesh samples poorly, gives 6% of the conductivity. In grains of 100 nm, whose walls scatter every phonon, it is 0.43 W/(m K), or 96% as much. That includes 0.27 W/(m K) of tunnelling, which was calculated again with the walls' scattering added to the modes' widths. Of the heat in those grains, tunnelling aside, half is carried below 30 cm⁻¹ and nine tenths below 130, and the lowest three branches carry 61%. With tunnelling, the conductivity within such a grain is 0.36 W/(m K) along a, 0.38 along b and 0.52 along c. Tunnelling isn't calculated again for the mean values without four-phonon scattering and with one isotope of each element, but is held at 0.27 W/(m K).", "By the fitted force constants, the lowest optical mode at Γ is 35 cm⁻¹, moving the atoms mostly along a, with 48% of its kinetic energy on Cl (21% on Cl3 and 18% on Cl2), 41% on Cu and 11% on K; and the lowest mode of the waves that double the cell, at q = (0, 1/2, 0), is 22 cm⁻¹, moving the atoms mostly along a, with 50% of its kinetic energy on Cl (18% on Cl3 and 17% on Cl2), 33% on Cu and 17% on K. Under 40 cm⁻¹ the fit can be off by tens of cm⁻¹, and can hide a weak instability. A mode can be low because its atoms are heavy, so these shares needn't show which atom is held most loosely.", "At 600 K its phonons are strongly damped. Heat then also shifts their frequencies, which is left out, and can change the value by a third or more.", "A separate calculation of its harmonic spectrum, by frozen waves, found no imaginary mode at its own wavevectors.", "The remaining notes are on the crystal's structure and ground state.", "The crystal's relaxation moved far from the starting structure.", "The crystal lies 22 meV per atom above another structure of this formula, a measured one (COD 1528208) in space group P2_1/c too but with its atoms arranged differently."]}, "run_times": {"this_property": ["Drawing of randomly displaced supercells: 1 s on 4 vCPUs (AMD EPYC).", "r²SCAN+rVV10 single point, 74 runs (spin-polarised): from 25 s (60 atoms, 2×2×2 k-mesh) to 3.8 min (100 atoms, 2×2×2 k-mesh) on 16 vCPUs, summing to 64 min.", "PBEsol+U single point, 4 runs (20 atoms, spin-polarised): from 11 s (12 k-points, light settings) to 31 s (20 k-points) on 4 vCPUs (AMD EPYC), summing to 86 s.", "PBEsol+U single point (20 atoms, 80 k-points, spin-polarised): 64 s on 16 vCPUs (Intel Xeon).", "PBEsol+U search for the lowest filling of the orbitals, 2 runs (20 atoms, 6 k-points, spin-polarised, light settings): 13 to 23 s each on 4 vCPUs (AMD EPYC).", "PBEsol+U relaxation (20 atoms, 20 k-points, spin-polarised, 5 steps): 23 s on 16 vCPUs (AMD EPYC).", "PBEsol+U single point with band energies, 3 runs (20 atoms, 80 k-points, spin-polarised): from 25 s (bands at 10 k-points) to 47 s (bands at 72 k-points) on 16 vCPUs (AMD EPYC), summing to 1.7 min.", "PBEsol+U DFPT permittivity and Born charges with their ground state (20 atoms, 48 k-points, further k-points of its own for the field's response, spin-polarised): 4.2 min on 16 vCPUs (AMD EPYC).", "phono3py and FourPhonon, phonon Boltzmann transport with three-phonon scattering and randomly sampled four-phonon processes, after a fit of force constants to given forces (20 atoms, 325 three-phonon q-points): 8.2 min on 16 vCPUs (AMD EPYC).", "Together these used 21 vCPU-hours."]}}